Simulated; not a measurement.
{"formula": "Cd2OTe", "space_group": "I-42d", "property": "thermal expansion", "method": {"name": "the quasi-harmonic approximation to first order (Grüneisen's relation), by finite displacements in r²SCAN", "program": "The DFT code for the forces and stresses, with our own scripts for the phonons and their sums", "known_error": "In our test of r²SCAN on 24 metals, mostly elements, which left out unsettled results, the mean coefficient near 300 K was typically 10% from the measured one, and nine in ten were within 27%."}, "notes": ["Wavevectors q are in the reciprocal axes of the conventional cell.", "The values leave out spin–orbit coupling.", "The remaining notes are on the crystal's structure and ground state.", "The gap of an oxide of Zn, Cd, In or tetravalent Sn in r²SCAN is often half the real one."], "values": {"mean_linear_expansion_at_300_K_1e-6_per_K": null}, "structure": {"cell": {"a": 5.796, "c": 11.328}, "sites": [["Cd", "8d", 0.1557, 0.25, 0.125], ["O", "4a", 0, 0, 0], ["Te", "4b", 0, 0, 0.5]], "relaxed_in": "r²SCAN", "starting_structure": "a calculated one from the Alexandria database"}, "ground_state": {"method": "r²SCAN", "program": "dft", "energy_above_hull_meV_per_atom": 125, "magnetic_order": "none"}, "notes_on_the_results": {"notes": ["The expansion isn't settled, since its modes vary too much over the zone: a set of wavevectors and a finer one give mean linear coefficients of 4.5 and 4.8 × 10⁻⁶/K, and differ by up to 2.3 along an axis. The numbers that follow may be far off, and aren't counted as results. The phonons are frozen waves at 3 special wavevectors, in supercells of up to 32 atoms, with the crystal pulled and pushed by up to 0.8%. As a check, another set that samples the zone more coarsely (3 special wavevectors, in supercells of up to 32 atoms) gives a mean coefficient of 4.5 × 10⁻⁶/K and a mean Grüneisen parameter of 0.55, both at 300 K. Along an axis the two sets' coefficients differ by up to 2.3 × 10⁻⁶/K. Both sets were chosen by the learned potentials PET-OMAD and PET-MAD, which give 3.0 and 1.9 × 10⁻⁶/K for the mean coefficient at 300 K, on structures that the potentials relaxed and DFT didn't.", "At 300 K the mean linear coefficient is 4.8 × 10⁻⁶/K: 8.0 across c and −1.5 along c. The mean coefficient is 3.8 at 200 K, 5.3 at 400 K, 5.5 at 500 K, 5.7 at 700 K, 5.9 at 1000 K and 5.9 at 1300 K, and averages 5.6 from 300 to 1000 K. The modes and the stiffness are kept as at 0 K, so above 300 K a real crystal's coefficient usually rises further than these do. At 100 K these wavevectors give 1.1, which may be far off, since they stand poorly for the lowest modes.", "At 300 K the coefficient is the mean Grüneisen parameter, 0.59, times the heat capacity, 1.60 J/(K cm³), over three times the bulk modulus, 65.1 GPa by Reuss's bound, all at the volume that zero-point motion gives at 0 K. The first two multiply to the thermal pressure coefficient, by which the pressure rises at fixed volume: 0.94 MPa/K. The full quasi-harmonic approximation, which lets the crystal soften as it swells and here, as a simplification, takes each frequency as a straight line in the strain, gives 5.0 × 10⁻⁶/K, which is no surer.", "The lowest third of the modes, at 52 cm⁻¹ on average and with 70% of their kinetic energy on Cd, have a Grüneisen parameter of −1.20, and add −3.5 × 10⁻⁶/K to the mean coefficient. For the middle third (126 cm⁻¹, 57% on Cd) those are 1.49 and 4.3, and for the highest (328 cm⁻¹, 71% on O) 1.71 and 4.1. In the coarser set of wavevectors the parameters differ from these by up to 0.11, and the frequencies by up to 1%.", "Modes with a negative Grüneisen parameter, which stiffen as the crystal swells, take 3.5 × 10⁻⁶/K from the mean coefficient, which is 42% of what the rest adds. In the coarser set that share is 47%. They lie at 38 cm⁻¹ on average, with 64% of their kinetic energy on Cd.", "If the cell were held, the thermal pressure would grow by 0.97 across c and 0.86 along c, in MPa/K. The compliances that turn that into strain, at the volume of 0 K, are S₁₁ + S₁₂ = 26.3, S₁₃ = −20.4 and S₃₃ = 44.4 per TPa.", "Zero-point motion changes the static crystal's volume by +0.46%, and warming to 300 K by a further +0.19%, which makes 23.94 Å³ per atom. That takes the bulk modulus from the static crystal's 66.3 GPa to 64.7. The heat capacity at 300 K is 23.1 J/(K·mol of atoms) at constant volume, and 23.1 at constant pressure.", "The calculated modes' frequencies follow, in cm⁻¹ at the volume of 0 K, with each one's Grüneisen parameter under an even pressure in brackets. At q = (1/4, 0, 1/4), which stands for 25.0% of the zone: 21 (−2.10), 25 (−1.62), 42 (−2.05), 48 (−1.66), 54 (0.15), 64 (−0.30), 76 (0.05), 78 (−0.02), 87 (0.00), 109 (0.86), 122 (1.41), 124 (1.59), 132 (1.84), 138 (1.71), 143 (1.78), 145 (1.80), 153 (1.51), 178 (1.64), 357 (1.67), 371 (1.71), 377 (1.73), 381 (1.79), 403 (1.98), 414 (1.81). At q = (1/4, 0, 3/4), which stands for 25.0% of the zone: 29 (−2.65), 36 (−2.22), 41 (−2.24), 50 (−1.04), 53 (−0.98), 60 (−0.41), 76 (−0.17), 84 (−0.08), 94 (1.00), 108 (0.97), 125 (1.98), 127 (2.01), 132 (1.53), 134 (1.63), 139 (1.56), 146 (1.81), 155 (1.49), 166 (1.54), 364 (1.67), 365 (1.72), 372 (1.71), 374 (1.64), 411 (1.98), 419 (1.90). At q = (1/2, 1/4, 1/4), which stands for 50.0% of the zone: 31 (−3.62), 35 (−2.70), 40 (−1.82), 49 (−0.88), 51 (−1.01), 56 (−0.38), 72 (−0.08), 81 (0.01), 106 (1.07), 109 (0.90), 124 (1.62), 127 (1.81), 129 (1.49), 136 (1.76), 140 (1.69), 143 (1.80), 157 (1.45), 166 (1.56), 363 (1.74), 370 (1.74), 372 (1.63), 378 (1.67), 400 (2.03), 407 (1.95).", "In DFT the crystal has no imaginary mode at the wavevectors that were calculated for these numbers, near the volume that zero-point motion gives it. The electrons are smeared by 0.25 eV, which can hide an instability that comes from states near the Fermi level. The crystal is stable throughout the zone in the learned potentials PET-OMAD and PET-MAD, on structures that the potentials relaxed and DFT didn't. In a metal the axes are much less sure than their mean. Left out are defects, melting and other changes of phase, and any anharmonicity beyond the modes' shift with strain.", "A separate calculation of its harmonic spectrum, by frozen waves, found no imaginary mode at its own wavevectors.", "The remaining notes are on the crystal's structure and ground state.", "Spin–orbit coupling takes the ground state's density of states at the Fermi level from 0.00 to 0.05 per eV per atom."]}, "run_times": {"this_property": ["The learned potential PET-OMAD, relaxation, and quasi-harmonic phonons in supercells (8-atom unit cell): 2.9 min on 4 vCPUs (AMD EPYC).", "The learned potential PET-MAD, relaxation, and quasi-harmonic phonons in supercells (8-atom unit cell): 2.4 min on 4 vCPUs (AMD EPYC).", "The learned potential PET-OMat, relaxation, and quasi-harmonic phonons in supercells (8-atom unit cell): 2.7 min on 4 vCPUs (AMD EPYC).", "r²SCAN single point, 12 runs (8 atoms, 432 k-points): 32 to 56 s each on 4 vCPUs (Intel Xeon), summing to 8.4 min.", "r²SCAN single point, 292 runs (32 atoms): from 18 s (32 k-points) to 4.0 min (48 k-points) on 16 vCPUs, summing to 4.9 h.", "Together these used 79 vCPU-hours."]}}